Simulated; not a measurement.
{"reaction": "MoO2(Me-amd)2 + H2 → MoO2H(Me-amd) + HMe-amd", "what": "Exchange of Me-amd in bis(N,N'-dimethylacetamidinato)dioxomolybdenum with H2, in the gas", "ligands": {"Me-amd": "N,N'-dimethylacetamidinato"}, "about": "Each species is calculated as one uncharged molecule in vacuum, in its lowest form found, whatever its form in a real solid, liquid or vapour. Molecules are chosen to fill series, and some have never been made.", "series": ["Exchange of X in MoO2X2 with H2, in the gas"], "method": {"program": "The DFT code, in Gaussian basis sets, with all electrons and scalar relativity (X2C).", "structures": "Shapes, conformers and spins were searched with the learned potential OrbMol-v2. The lowest few of each spin were then relaxed in PBE0-D3(BJ), which also gave the harmonic vibrations. That used x2c-TZVPPall on C and H, and the energies' basis on other atoms.", "energies": "Single points on those structures, each with a search for lower electronic states, in x2c-TZVPPall (quadruple zeta from K on) with added diffuse functions, and with no counterpoise correction. Open shells are unrestricted, and so is a singlet where that lowers it. Each species has the spin that is lowest in ωB97M-V, which is the main method. ωB97M(2) is a double hybrid.", "CCSD(T)": "On restricted Hartree–Fock orbitals, in x2c-TZVPPall, plus MP2's change on going to x2c-QZVPPall with added diffuse functions. Hf to Hg instead have cc-pwCVTZ-PP and cc-pwCVQZ-PP, with core potentials. The valence is correlated, with any shells just under it, and the rest is frozen. It isn't extrapolated to a complete basis.", "thermal_terms": "An ideal gas at 1 bar, of rigid rotors with PBE0-D3(BJ)'s unscaled harmonic vibrations. The entropy of modes under about 100 cm⁻¹ is damped by Grimme's formula. Only one conformer counts, so entropies and free energies of floppy molecules are rough. All the methods share these terms, and the spin–orbit shift.", "charges_and_bond_orders": "Intrinsic charges and spin populations come from the DFT code's own form of intrinsic atomic orbitals, and bond orders are Wiberg–Mayer indices in similar orbitals.", "spin_orbit_coupling": "Its shift is that of self-consistent two-component PBE0, in a triple-zeta basis with spin–orbit core potentials on heavy atoms. A light degenerate radical has its first-order lowering instead, and a free F, Cl or Br atom has its hydride's shift plus that lowering (an atom's from the DFT code's built-in PBE atom)."}, "check_against_measurements": "This reaction counts as unchecked, as the check had too few cases like it. On 30 measured exchange enthalpies (nearly all the mean, per ligand, of replacing all of a centre's halides, methyls or hydrides with HF or water), ωB97M-V is off by a mean of 5 kJ/mol (11%), and passes the marks that were set beforehand.", "check_of_the_search": "Of 139 random reactions that were searched again, with 2.5 times the effort and other random starts, 0 of 263 species and 2 of 32 saddles came out over 4 kJ/mol lower. The largest fall in a barrier was 41 kJ/mol (13%). The reaction enthalpies moved by a mean of 0.1 kJ/mol (0.04%). That leaves out 1 whose repeat hadn't ended.", "products_less_reactants": {"enthalpy_at_298_K_kJ_per_mol": {"ωB97M-V": 61.2, "PBE0-D3(BJ)": 60.5, "r²SCAN-D4": 79.0, "ωB97M(2)": 80.9, "CCSD(T)": 80.6}, "agreement": "The 5 values agree on its sign. They span 20 kJ/mol, or 33% of ωB97M-V's.", "its_parts_kJ_per_mol": {"ωB97M-V electronic energy": 47.3, "spin–orbit shift": -0.1, "PBE0-D3(BJ) zero-point energy": 21.5, "heating to 298 K": -7.6}, "PBE0-D3(BJ)_entropy_at_298_K_J_per_mol_K": 76, "ωB97M-V_Gibbs_energy_at_1_bar_kJ_per_mol": {"298 K": 39, "500 K": 22, "700 K": 7}, "D3(BJ)_dispersion's_part_of_PBE0's_value_kJ_per_mol": 19.1}, "barrier": {"path": "One step, in the reactant's spin, in which one molecule of the co-reactant binds to the centre, and passes a hydrogen to the leaving ligand's donor atom. No other mechanism was searched, and one may be faster.", "search": "It's the lowest found in 24 tries with the learned potential OrbMol-v2, refined in PBE0-D3(BJ). Only the potential's own saddle, which lies close by, was followed downhill to both sides.", "check_against_measurements": "This kind of step is unchecked, as the check had no such case. A check on 9 measured activation energies (of β-hydride elimination from alkyls of B, Al and Ga, and of the decay of SiH4, Si2H6 and GeH4) missed its marks, as only 5 gave a saddle in PBE0. With ωB97M-V added for such saddles, 9 of the same cases give one, and ωB97M-V is off by a mean of 10 kJ/mol (6.3%), and most on Si2H6, whose saddle lies under its products. Its changes between like molecules are 83% off, and too few are clear for a verdict.", "from_the_separate_reactants_to_the_saddle_without_tunnelling": {"enthalpy_at_298_K_kJ_per_mol": {"ωB97M-V": 119.2, "PBE0-D3(BJ)": 100.6, "r²SCAN-D4": 95.8, "ωB97M(2)": 115.8, "CCSD(T)": 117.8}, "agreement": "The 5 values agree on its sign. They span 23 kJ/mol, or 20% of ωB97M-V's.", "its_parts_kJ_per_mol": {"ωB97M-V electronic energy": 114.5, "spin–orbit shift": 0.0, "PBE0-D3(BJ) zero-point energy": 14.1, "heating to 298 K": -9.4}, "PBE0-D3(BJ)_entropy_at_298_K_J_per_mol_K": -133, "ωB97M-V_Gibbs_energy_at_1_bar_kJ_per_mol": {"298 K": 159, "500 K": 185, "700 K": 213}, "D3(BJ)_dispersion's_part_of_PBE0's_value_kJ_per_mol": -7.8}, "saddle_in_PBE0-D3(BJ)": {"imaginary_wavenumber_cm⁻¹": 732, "breaking": [{"bond": "H–H", "length_Å": 0.898, "order": 0.56}, {"bond": "Mo–N", "length_Å": 2.963, "order": 0.09}], "forming": [{"bond": "N–H", "length_Å": 1.455, "order": 0.28}, {"bond": "Mo–H", "length_Å": 1.991, "order": 0.21}], "moving_hydrogen's_intrinsic_charge_e": 0.14, "centre's_intrinsic_charge_e": 1.64, "atoms_Å": "Mo 0.000 0.000 0.000; O 0.069 -0.865 -1.447; O 1.541 0.573 0.382; C -0.156 -0.994 4.218; N -0.433 -0.789 2.823; C -1.623 -0.947 2.306; C -2.833 -1.346 3.093; N -1.703 -0.758 0.990; C -2.926 -1.012 0.266; H -0.468 -1.977 4.588; H -0.634 -0.231 4.844; H 0.919 -0.908 4.373; H -3.700 -0.757 2.794; H -3.073 -2.397 2.911; H -2.670 -1.216 4.160; H -3.404 -1.947 0.572; H -2.701 -1.090 -0.796; H -3.648 -0.197 0.393; C -1.532 1.633 -2.324; N -1.073 1.466 -0.976; C -1.178 2.404 -0.012; C -1.700 3.771 -0.300; N -0.743 1.936 1.111; C -0.490 2.676 2.304; H -1.143 2.549 -2.784; H -1.180 0.786 -2.912; H -2.626 1.659 -2.392; H -1.831 4.355 0.607; H -1.013 4.301 -0.962; H -2.659 3.703 -0.817; H -0.812 3.721 2.248; H -0.998 2.206 3.151; H 0.580 2.664 2.526; H 0.684 -1.610 0.952; H 0.404 -1.292 1.744"}}, "rates": {"method": "Transition-state theory for this one path, with no tunnelling or recrossing, for a free precursor molecule in 100 Pa of the co-reactant. It's capped where the step or its reverse would outrun the collisions of hard spheres 5 Å across. It's the forward rate alone, in the high-pressure limit, so a small molecule at a reactor's pressure can be far slower, and a surface far faster. The rates aren't checked against measurements, and an error of 10 kJ/mol changes one 8-fold at 300 °C. The methods share their entropies, whose error can be tenfold too, and isn't in the spread.", "200 °C": {"log10_of_the_rate_per_s": {"ωB97M-V": -10.1, "PBE0-D3(BJ)": -8.0, "r²SCAN-D4": -7.5, "ωB97M(2)": -9.7, "CCSD(T)": -9.9}, "spread_across_methods_in_powers_of_ten": 2.6, "in_ωB97M-V": {"set_by": "the saddle", "ΔH_kJ_per_mol": 116, "log10_of_the_prefactor_of_exp(−ΔH/RT)_per_s": 2.7}}, "300 °C": {"log10_of_the_rate_per_s": {"ωB97M-V": -7.7, "PBE0-D3(BJ)": -6.0, "r²SCAN-D4": -5.6, "ωB97M(2)": -7.4, "CCSD(T)": -7.6}, "spread_across_methods_in_powers_of_ten": 2.1, "in_ωB97M-V": {"set_by": "the saddle", "ΔH_kJ_per_mol": 115, "log10_of_the_prefactor_of_exp(−ΔH/RT)_per_s": 2.7}}, "400 °C": {"log10_of_the_rate_per_s": {"ωB97M-V": -6.1, "PBE0-D3(BJ)": -4.6, "r²SCAN-D4": -4.2, "ωB97M(2)": -5.8, "CCSD(T)": -6.0}, "spread_across_methods_in_powers_of_ten": 1.8, "in_ωB97M-V": {"set_by": "the saddle", "ΔH_kJ_per_mol": 114, "log10_of_the_prefactor_of_exp(−ΔH/RT)_per_s": 2.8}}}, "species": [{"species": "MoO2(Me-amd)2", "name": "bis(N,N'-dimethylacetamidinato)dioxomolybdenum", "formula": "C8H18MoN4O2", "spin": "singlet", "starts_relaxed": {"by the learned potential": 32, "by DFT, until clearly higher": 1}, "in_PBE0-D3(BJ)": {"bonds_to_the_centre": [{"ligand": "O", "count": 2, "distances_Å": {"Mo–O": 1.687}, "bond_order": 1.78, "relaxed_force_constant_N_per_m": 768, "ligand's_intrinsic_charge_e": -0.56}, {"ligand": "Me-amd", "count": 2, "binds": "by 2 of its 2 possible donor atoms", "distances_Å": {"Mo–N": [2.066, 2.31]}, "sum_of_those_bonds'_orders": 0.89, "ligand's_intrinsic_charge_e": -0.29}], "angles_degrees": {"N–Mo–N": [59, 78, 90, 141], "N–Mo–O": [92, 94, 109, 151], "O–Mo–O": [108]}, "centre's_charge_e": {"intrinsic": 1.7, "Bader": 2.65}, "dipole_moment_D": 6.18, "highest_filled_level_eV": -6.14, "orbital_gap_eV": 4.74, "zero_point_energy_kJ_per_mol": 707.3, "entropy_at_298_K_J_per_mol_K": 611, "strongest_harmonic_infrared_bands_[cm⁻¹,km/mol]": [[1010, 186], [1430, 181], [1520, 349], [1691, 406], [3002, 188]], "atoms_Å": "Mo 0.000 0.000 0.000; O 0.114 -1.222 -1.157; O 1.563 0.420 0.473; C 0.219 -1.081 3.049; N -0.481 -0.859 1.816; C -1.807 -1.024 1.657; C -2.648 -1.659 2.711; N -2.182 -0.567 0.504; C -3.475 -0.676 -0.087; H 0.153 -2.125 3.375; H -0.152 -0.447 3.863; H 1.270 -0.845 2.897; H -3.704 -1.658 2.452; H -2.327 -2.690 2.871; H -2.518 -1.130 3.657; H -4.230 -1.093 0.587; H -3.433 -1.310 -0.978; H -3.824 0.310 -0.408; C -0.951 1.428 -2.752; N -0.684 1.415 -1.342; C -1.054 2.389 -0.490; C -1.602 3.687 -0.979; N -0.855 2.017 0.734; C -0.996 2.812 1.910; H -0.456 2.267 -3.254; H -0.567 0.506 -3.184; H -2.023 1.481 -2.975; H -1.912 4.336 -0.164; H -0.851 4.206 -1.577; H -2.461 3.504 -1.628; H -1.427 3.799 1.721; H -1.639 2.300 2.632; H -0.023 2.956 2.389"}}, {"species": "H2", "name": "hydrogen", "formula": "H2", "smiles": "[H][H]", "spin": "singlet"}, {"species": "MoO2H(Me-amd)", "name": "(N,N'-dimethylacetamidinato)hydridodioxomolybdenum", "formula": "C4H10MoN2O2", "spin": "singlet", "starts_relaxed": {"by the learned potential": 24, "by DFT, until clearly higher": 1}, "in_PBE0-D3(BJ)": {"bonds_to_the_centre": [{"ligand": "O", "count": 2, "distances_Å": {"Mo–O": 1.684}, "bond_order": 1.79, "relaxed_force_constant_N_per_m": 795, "ligand's_intrinsic_charge_e": -0.57}, {"ligand": "H", "count": 1, "distances_Å": {"Mo–H": 1.703}, "bond_order": 0.76, "relaxed_force_constant_N_per_m": 209, "ligand's_intrinsic_charge_e": -0.2}, {"ligand": "Me-amd", "count": 1, "binds": "by 2 of its 2 possible donor atoms", "distances_Å": {"Mo–N": [2.09, 2.163]}, "sum_of_those_bonds'_orders": 1.01, "ligand's_intrinsic_charge_e": -0.2}], "angles_degrees": {"H–Mo–N": [73, 134], "H–Mo–O": [98, 99], "N–Mo–N": [61], "N–Mo–O": [104, 108, 122, 125], "O–Mo–O": [113]}, "centre's_charge_e": {"intrinsic": 1.54, "Bader": 2.43}, "dipole_moment_D": 7.31, "highest_filled_level_eV": -7.04, "orbital_gap_eV": 5.64, "zero_point_energy_kJ_per_mol": 382.5, "entropy_at_298_K_J_per_mol_K": 457, "strongest_harmonic_infrared_bands_[cm⁻¹,km/mol]": [[999, 253], [1041, 151], [1575, 166], [1621, 204], [1927, 122]], "atoms_Å": "Mo 0.000 0.000 0.000; O -0.131 -0.303 -1.651; O 1.506 0.606 0.442; H 0.179 -1.610 0.528; C -2.213 -1.512 2.068; N -1.626 -0.403 1.368; C -2.266 0.690 1.015; C -3.698 1.000 1.267; N -1.434 1.481 0.345; C -1.832 2.650 -0.390; H -1.435 -2.246 2.265; H -2.632 -1.202 3.030; H -3.000 -2.006 1.489; H -3.796 1.995 1.703; H -4.150 0.271 1.934; H -4.247 1.002 0.322; H -2.330 2.397 -1.333; H -0.949 3.241 -0.627; H -2.503 3.278 0.202"}}, {"species": "HMe-amd", "name": "N,N'-dimethylacetamidine", "formula": "C4H10N2", "smiles": "CN=C(C)NC", "spin": "singlet"}], "run_times": ["search over shapes, conformers and spins, with the learned potential OrbMol-v2, 4 runs (2 to 33 atoms): 10 to 254 s each on 4 vCPUs (AMD EPYC).", "PBE0-D3(BJ) relaxations and vibrations, in the DFT code (33 atoms): 918 s on 16 vCPUs (AMD EPYC).", "single points in four functionals, with PBE0's charges and bond orders, in the DFT code, 2 runs (33 to 35 atoms): 186 to 284 s each on 16 vCPUs (AMD EPYC).", "PBE0-D3(BJ) relaxations and vibrations, in the DFT code, 2 runs (2 to 16 atoms): 3 to 44 s each on 4 vCPUs (AMD EPYC).", "single points in four functionals, with PBE0's charges and bond orders, in the DFT code, 2 runs (2 to 16 atoms): 10 to 51 s each on 4 vCPUs (AMD EPYC).", "PBE0-D3(BJ) relaxations and vibrations, in the DFT code (19 atoms): 213 s on 8 vCPUs (AMD EPYC).", "single points in four functionals, with PBE0's charges and bond orders, in the DFT code (19 atoms): 110 s on 8 vCPUs (AMD EPYC).", "PBE0 single points without and with spin–orbit coupling, in the DFT code, 2 runs (33 to 35 atoms): 24 to 28 s each on 16 vCPUs (AMD EPYC).", "CCSD(T) in a triple-zeta basis, and MP2 in a quadruple-zeta one, in the DFT code, 2 runs (33 to 35 atoms): 89 to 101 s each on one H200.", "PBE0 single points without and with spin–orbit coupling, in the DFT code, 2 runs (2 to 16 atoms): 3 to 6 s each on 4 vCPUs (AMD EPYC).", "CCSD(T) in a triple-zeta basis, and MP2 in a quadruple-zeta one, in the DFT code (2 atoms): 3 s on 4 vCPUs (AMD EPYC).", "PBE0 single points without and with spin–orbit coupling, in the DFT code (19 atoms): 12 s on 8 vCPUs (AMD EPYC).", "CCSD(T) in a triple-zeta basis, and MP2 in a quadruple-zeta one, in the DFT code (19 atoms): 284 s on 32 vCPUs (AMD EPYC).", "CCSD(T) in a triple-zeta basis, and MP2 in a quadruple-zeta one, in the DFT code (16 atoms): 42 s on 16 vCPUs (AMD EPYC).", "search for the saddle point, with the learned potential OrbMol-v2 (35 atoms): 1,208 s on 4 vCPUs (AMD EPYC).", "PBE0-D3(BJ) saddle search and vibrations, in the DFT code (35 atoms): 249 s on 16 vCPUs (AMD EPYC)."]}